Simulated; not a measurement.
{"formula": "Ag3Rh(PO4)2", "space_group": "C2/m", "property": "electronic permittivity and Born charges", "method": {"name": "HSE06 perturbation theory, with the ions held, on the structure from r²SCAN", "program": "dft", "known_error": "In our tests of HSE06 on 19 crystals without moments, the electronic permittivity was typically 2% from the measured one, and at worst 35% too low."}, "notes": ["The indices and the reflectance, at normal incidence, hold well below the gap and above the vibrations, and the polarisability is by Clausius and Mossotti's relation. A single permittivity is a mean over directions, and the single index and the reflectance follow from the mean electronic permittivity. The principal indices are listed lowest first, and the birefringence is their spread.", "Tensors have x along a and y in the plane of a and b, and a Born tensor is that of the atom at its site's listed position, with a row for each direction of the field. An element's sites are numbered in the structure's order.", "The remaining notes are on the crystal's structure and ground state.", "r²SCAN puts Cu's and Ag's filled d levels too high, so such a compound's gap is typically 0.8 to 1.5 eV too narrow, and can close."], "caution": "Some of these results are doubtful; see the notes after them.", "values": {"electronic_permittivity": 4.02, "refractive_index": 2.01, "principal_refractive_indices": [1.977, 2.018, 2.02], "birefringence": 0.044, "reflectance_below_the_gap": 0.112, "electronic_polarisability_Å3_per_formula_unit": 19.9, "electronic_permittivity_tensor": [[4.08, 0, 0.02], [0, 4.07, 0], [0.02, 0, 3.91]], "born_charges_e": [{"site": "Ag1", "mean": 1.37, "tensor": [[1.49, 0, 0.08], [0, 0.92, 0], [0.19, 0, 1.7]]}, {"site": "Ag2", "mean": 1.44, "tensor": [[1.36, 0, -0.24], [0, 1.37, 0], [-0.23, 0, 1.6]]}, {"site": "Rh", "mean": 3.03, "tensor": [[3.26, 0, 0.26], [0, 3.44, 0], [0.16, 0, 2.38]]}, {"site": "P", "mean": 4.12, "tensor": [[4.22, 0, -0.65], [0, 4.59, 0], [0.54, 0, 3.53]]}, {"site": "O1", "mean": -1.81, "tensor": [[-2.67, 0, 1.16], [0, -0.96, 0], [0.67, 0, -1.8]]}, {"site": "O2", "mean": -1.96, "tensor": [[-1.74, 0, -0.46], [0, -1.57, 0], [-0.66, 0, -2.57]]}, {"site": "O3", "mean": -2.0, "tensor": [[-1.77, -0.73, 0.01], [-0.81, -2.81, -0.42], [-0.24, -0.54, -1.41]]}]}, "structure": {"cell": {"a": 8.481, "b": 5.378, "c": 7.307, "beta": 93.42}, "sites": [["Ag", "2a", 0, 0, 0], ["Ag", "4i", 0.3262, 0, 0.826], ["Rh", "2c", 0, 0, 0.5], ["P", "4i", 0.3409, 0, 0.3074], ["O", "4i", 0.238, 0, 0.4714], ["O", "4i", 0.2447, 0, 0.1229], ["O", "8j", 0.0481, 0.2673, 0.6936]], "relaxed_in": "r²SCAN", "starting_structure": "a guess, made by putting other elements into another crystal's structure, and relaxing or resizing it with learned potentials"}, "ground_state": {"method": "r²SCAN", "program": "dft", "energy_above_hull_meV_per_atom": 2, "magnetic_order": "none"}, "notes_on_the_results": {"notes": ["The structure's stability wasn't tested in HSE06. In r²SCAN a vibration at Γ is imaginary, at 67i cm⁻¹."]}, "run_times": {"this_property": ["HSE06 single point (14 atoms, 30 k-points): 10 s on 16 vCPUs (AMD EPYC).", "HSE06 DFPT permittivity and Born charges with their ground state (14 atoms, 30 k-points, further k-points of its own for the field's response): 2.0 min on 16 vCPUs (Intel Xeon).", "Together these used 35 vCPU-minutes."]}}